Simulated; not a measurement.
{"film": "amorphous In–Ga–Zn oxide (In:Ga:Zn = 5:1:6)", "defect": "one H in an oxygen vacancy", "method": "Plane-wave PAW DFT in VASP 6.6.1, with the potentials In_d, Ga_d_GW, Zn, O and H, at 450 eV, in a periodic amorphous cell of about 72 metal atoms, made self-consistent at the one k-point (¼, ¼, ¼). Each run begins with a rough one in PBEsol, which in a charged cell gives a BRMIX warning, as it starts from neutral atoms. Every run is a single point at a structure that r²SCAN relaxed in our DFT code, in a cell that a learned potential had quenched. A defect's structure is a minimum from a search about one site. It needn't be the lowest there, nor its charge the stable one. The cell has one defect for about 100 O, and a uniform background cancels any charge. Its O are matched to the perfect film's by the least movement, which also names any vacant site, and a distance from the defect is from the nearest of that site and its H. r²SCAN and LAK are meta-GGAs, and HSE06 is a screened hybrid. A shift is a core electron's binding energy, as XPS sees it, less its element's mean in the perfect cell. An initial-state shift has no hole, and is that of the depth of r²SCAN's 1s level, for the metals too. A shift with the hole comes from the cost in total energy of taking an electron from one atom's O 1s, In 3d, Ga 2p or Zn 2p shell and out of the cell, while the valence electrons relax, without spin, and the atoms and the other core electrons are held. That cost less the 1s level's depth is set against its mean over eight O, or two atoms of that metal, drawn at random from the perfect cell, and the difference is added to the initial-state shift. A defect's cell is aligned with the perfect one on the levels of the half of the atoms that lie furthest from the defect. The atoms described are any hydroxyl's O, the nearest metal to any H on metal and, where electrons are trapped, the nearby metal or pair of metals whose spheres gain most s electrons in r²SCAN. Beside an H, those must also match the metals that hold the electrons in our DFT code. If that leaves no O or no metal, the most changed one is added, which is that within 4 Å whose 1s level the defect moves most, up or down. In, Ga and Zn count as bonded to O within 2.65, 2.35 and 2.5 Å, and to H within 2.45, 2.2 and 2.25, and H to O within 1.3.", "film's_making": "The film is modelled by 7 cubic, periodic and stoichiometric cells of 162 atoms, with no surface and no hydrogen of their own. A learned potential cooled each from a melt, at 10 K/ps from 1,900 to 700 K, at no pressure. 1 more of this film's cells was dropped for beginning to crystallise. r²SCAN relaxed the cells to zero pressure, though a cube keeps a shear stress of about 1 GPa, and aged them: it put a vacancy (neutral, and +2) or a proton at each O, or a hydride beside each metal atom, relaxed, undid that and relaxed again, and kept any form that was over 0.04 eV lower with no O–O or metal–metal bond. A wider search can still find lower ones. A sputtered or ALD film isn't made so, and its structure may differ.", "known_errors": "An initial-state shift can have the wrong sign beside a defect: in our first 450 or so defects, r²SCAN's hole added 0.4 to 1.0 eV at a hydroxyl, and took 0.3 to 1.0 eV from a metal with trapped electrons, 0.2 ± 0.1 from a hydride's metal and 0.1 ± 0.2 from an O beside a vacancy. Beside a charged defect that was alone, with no free carriers, the shifts would be roughly 0.2 eV higher for each positive charge and lower for each negative one, which can be 100% of them, and that isn't added. The few drawn atoms leave the zero of the shifts with a hole unsure by about 0.04 eV, or 8% of a shift of 0.5 eV. In five defects' cells, a cutoff of 600 eV or four k-points moved r²SCAN's shifts by at most 0.01 eV, or 2% of their mean size. Between gases, such shifts were within about 5% of those of PySCF with all electrons, though each metal had only two or three gases. No larger cell was tried, and no second code has repeated a film.", "lab_check": "Against hydroxyls' measured O 1s shifts in eight crystalline hydroxides and oxyhydroxides, r²SCAN's were 14% (0.16 eV) off on average, mostly too small, which passes our bar of 25%. LAK's and HSE06's were 12% off. In amorphous InGaZnO₄, ZnGa₂O₄ and ZnAl₂O₄, seven separations of O 1s from a metal's line, less the same in that metal's own oxide, were 92% (0.23 eV) off in r²SCAN, which misses that bar, though the sources themselves scatter by 0.1 to 0.3 eV. The shifts of metal–metal bonds in GaSe and InSe had the right sign and were 33% too small, but are too few for a test. No shift at a vacancy or a hydride was checked.", "series": "XPS shifts: single H atoms in oxygen vacancies in amorphous In–Ga–Zn oxide (In:Ga:Zn = 5:1:6)", "cell": {"name": "cell 5, site 123", "atoms_with_no_defect": "In30 Ga6 Zn36 O90", "side_Å": 12.78, "film's_density_g/cm³": 6.14}, "charge": "−1", "hydrogen_is": "H on metal", "metals_about_the_vacant_site_in_the_perfect_film": "In3Ga", "atoms_within_4_Å_of_the_defect_or_described_below,_by_their_numbers_in_this_cell,_xyz_in_Å": "the vacant site: -0.33 1.06 -1.15; H 161: 0.00 0.00 0.00; In 21: 1.03 1.37 0.57; In 13: -0.94 -0.81 1.80; O 87: -2.24 -0.06 -2.06; O 119: -0.45 2.91 0.42; In 12: -2.84 1.58 -0.51; O 149: -2.09 2.83 -2.01; O 85: -2.46 0.27 0.93; O 108: 0.69 0.36 2.54; Ga 32: -1.80 1.27 -3.37; O 158: 1.28 3.03 -2.38; In 6: -0.31 3.89 -1.43; O 72: 0.43 -1.79 -2.21; O 89: -1.42 -2.47 0.55; O 138: 2.68 0.98 -0.57; In 16: -1.48 -2.06 -1.54; O 109: 2.27 -1.98 0.60; O 150: -0.18 0.99 -4.24; Zn 46: 1.48 1.85 -3.90; Zn 40: 1.95 -2.45 -1.33; O 93: 0.30 -2.33 2.85; In 18: 2.14 -1.20 2.86; O 92: 2.11 2.83 1.71; In 10: 3.91 -0.57 0.05", "about_this_form": ["A wider search in r²SCAN has since found a lower form at this site and charge.", "In r²SCAN this form's highest filled level lies over the conduction edge or within 0.3 eV of it, so in a larger cell the band may take its electrons.", "Its H is bonded as at charge +1, and metals nearby trap the two further electrons. Except in Ga-rich films with no In, such forms nearly always lie over their site's form at +1 in HSE06, even with the Fermi level at the conduction edge."], "atoms": [{"line": "O 1s of atom 72", "is": "the most changed O within 4 Å", "neighbours_(and_how_many_O_each_metal_has)": "Zn at 1.87 Å (4 O), In at 2.04 Å (5 O), In at 2.16 Å (6 O)", "from_the_defect_Å": 2.88, "in_the_perfect_film": "Ga at 1.86 Å (4 O), Zn at 1.96 Å (4 O), In at 2.18 Å (5 O), In at 2.35 Å (6 O)", "moved_from_there_Å": 0.15, "initial-state_shift_in_r²SCAN_eV": -1.15, "of_which_the_change_from_the_perfect_film_eV": -1.32, "shift_with_the_hole_eV": {"r²SCAN": -1.09, "LAK": -1.13, "HSE06": -1.14}}, {"line": "In 3d of atom 21", "is": "the nearest metal to an H on metal", "neighbours": "O at 2.04, 2.14, 2.15 and 2.23 Å; H at 1.81 Å; nearest metal Zn at 3.10 Å", "from_the_defect_Å": 1.81, "in_the_perfect_film": "O at 2.05, 2.10, 2.14, 2.16 and 2.17 Å; nearest metal Zn at 3.15 Å", "moved_from_there_Å": 0.26, "initial-state_shift_in_r²SCAN_eV": -0.08, "of_which_the_change_from_the_perfect_film_eV": 0.28, "shift_with_the_hole_eV": {"r²SCAN": -0.23, "LAK": -0.26, "HSE06": -0.22}}, {"line": "Ga 2p of atom 32", "is": "a metal with a share of the trapped electrons", "neighbours": "O at 1.86, 1.92 and 2.08 Å; nearest metal Zn at 2.40 Å", "from_the_defect_Å": 2.67, "in_the_perfect_film": "O at 1.82, 1.83, 1.86 and 1.94 Å; nearest metal In at 2.97 Å", "moved_from_there_Å": 2.12, "s_electrons_gained_in_r²SCAN": 0.13, "initial-state_shift_in_r²SCAN_eV": 0.02, "of_which_the_change_from_the_perfect_film_eV": 0.27, "shift_with_the_hole_eV": {"r²SCAN": -0.76, "LAK": -0.84, "HSE06": -0.88}}], "other_atoms_within_4_Å": {"columns": "the atom (and its neighbours), its distance from the defect in Å, its initial-state shift in r²SCAN, and the change in that from the perfect film, in eV", "rows": ["In 13 (5 O and 1 H, was 5 O) 2.19 -0.24 -0.09", "O 87 (In2GaZn) 2.40 -0.25 -0.22", "O 119 (In2Zn) 2.44 0.26 0.67", "In 12 (5 O) 2.64 0.14 0.65", "O 149 (In3Ga, was In3) 2.64 0.78 1.08", "O 85 (In3) 2.65 -0.66 -0.01", "O 108 (In3Zn) 2.65 0.05 -0.25", "O 158 (InZn2) 2.83 -0.44 0.10", "In 6 (5 O) 2.85 0.26 0.48", "O 89 (In3Zn) 2.90 -0.28 -0.32", "O 138 (In3) 2.91 -0.73 -0.12", "In 16 (5 O) 2.97 -0.26 -0.37", "O 109 (In2GaZn) 3.08 0.06 -0.01", "O 150 (GaZn2) 3.09 -0.30 -0.31", "Zn 46 (4 O) 3.38 -0.46 -0.09", "Zn 40 (4 O) 3.40 -0.20 -0.33", "O 93 (In2Zn2) 3.69 -0.07 -0.10", "In 18 (6 O) 3.77 0.35 -0.09", "O 92 (In2Zn2, was In2Zn) 3.92 -0.06 0.35", "In 10 (6 O) 3.95 -0.29 -0.04"]}, "initial-state_shifts_in_r²SCAN_of_the_cell's_89_O": {"mean_change_from_the_perfect_film_of_the_13_within_4_Å_eV": -0.04, "greatest_eV": {"here": 0.98, "at_the_same_sites_in_the_perfect_film": 0.97}, "number_over_+0.8_eV": {"here": 1, "at_the_same_sites_in_the_perfect_film": 3}}, "rough_addition_to_the_shifts_beside_the_defect_if_it_were_alone,_with_no_background_or_free_carriers,_as_a_point_charge_in_the_film's_calculated_static_permittivity_eV": -0.19, "mean_seconds_for_one_hole_on_16_vCPUs,_with_the_last_two_starting_from_r²SCAN's_orbitals": {"the start in PBEsol": 248, "r²SCAN": 419, "LAK": 500, "HSE06": 2492}, "run_times": ["r²SCAN ground state, with core levels and field gradients, in VASP, 2 runs (162 atoms): 504 to 649 s each on 16 vCPUs (AMD EPYC, Intel Xeon).", "single points with a core hole in r²SCAN, then LAK, then HSE06, in VASP, 3 runs (162 atoms): 3,464 to 3,959 s each on 16 vCPUs (AMD EPYC, Intel Xeon).", "LAK ground state, with core levels and field gradients, in VASP (162 atoms): 624 s on 16 vCPUs (AMD EPYC).", "HSE06 ground state, with core levels and field gradients, in VASP (162 atoms): 2,617 s on 16 vCPUs (Intel Xeon)."]}